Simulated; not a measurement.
{"formula": "Cs3Rb3SrI8", "space_group": "R-3m", "property": "electric field gradients and quadrupole couplings", "method": {"name": "r²SCAN+rVV10", "program": "dft", "known_error": "In our tests on 74 crystals, 83 quadrupole couplings of various elements lay typically 10% from the measured ones, and within 25% four times in five, though small ones can be far off."}, "notes": ["The gradients are for atoms at rest. Vzz is the tensor's principal value of largest size. A coupling is the size of eQVzz/h, for the isotope's tabulated quadrupole moment Q (Stone, IAEA, INDC(NDS)-0833, 2021). A site's number counts its element's sites in the structure's order.", "Spin–orbit coupling is left out, which can move the gradients at and beside I. In our tests it moved some heavy elements' by next to nothing, and Bi's in Bi₂Se₃ by over half.", "The remaining notes are on the crystal's structure and ground state.", "The gap of a halide in r²SCAN+rVV10 is typically 25 to 35% too narrow, by our tests.", "With spin–orbit coupling a gap in r²SCAN+rVV10 is usually too narrow, so it needn't be nearer the real one than the gap without."], "structure": {"cell": {"a": 10.373, "c": 26.476}, "sites": [["Cs", "9d", 0.5, 0, 0.5], ["Rb", "9e", 0.5, 0, 0], ["Sr", "3a", 0, 0, 0], ["I", "6c", 0, 0, 0.2552], ["I", "18h", 0.151, 0.849, 0.0711]], "relaxed_in": "r²SCAN+rVV10", "starting_structure": "a calculated one from the Alexandria database"}, "values": {"sites": {"Cs": {"Vzz_1e21_V_per_m2": -3.57, "asymmetry": 0.62, "isotope": "133Cs", "quadrupole_coupling_size_MHz": 0.296, "highest_NQR_line_MHz": 0.061}, "Rb": {"Vzz_1e21_V_per_m2": 1.39, "asymmetry": 0.53, "isotope": "87Rb", "quadrupole_coupling_size_MHz": 4.5, "highest_NQR_line_MHz": 2.35}, "Sr": {"Vzz_1e21_V_per_m2": 0.29, "asymmetry": 0.0, "isotope": "87Sr", "quadrupole_coupling_size_MHz": 2.17, "highest_NQR_line_MHz": 0.361}, "I1": {"Vzz_1e21_V_per_m2": 0.98, "asymmetry": 0.0, "Vzz_axis": "along c", "isotope": "127I", "quadrupole_coupling_size_MHz": 16.3, "highest_NQR_line_MHz": 4.9}, "I2": {"Vzz_1e21_V_per_m2": 4.05, "asymmetry": 0.25, "Vzz_axis": "towards a neighbouring Sr", "isotope": "127I", "quadrupole_coupling_size_MHz": 67.4, "highest_NQR_line_MHz": 20.0}}}, "ground_state": {"method": "r²SCAN+rVV10", "program": "dft", "energy_above_hull_meV_per_atom": 30, "magnetic_order": "none"}, "notes_on_the_results": {"notes": ["By Löwdin's projections, I1's p orbital along the axis of Vzz holds 1.85 electrons, and the two across it 1.86 each on average; I2's p orbital along the axis of Vzz holds 1.84 electrons, and the two across it 1.84 each on average. These counts move charge from anions to cations, so they compare only between sites with like neighbours, and to about 0.03 electron. In our tests an imbalance of under 0.2 electron followed the gradient poorly."]}, "run_times": {"this_property": ["r²SCAN+rVV10 single point with electric field gradients (15 atoms, 4×4×4 k-mesh): 12 s on 16 vCPUs (AMD EPYC).", "r²SCAN+rVV10 single point (15 atoms, 4×4×4 k-mesh): 28 s on 16 vCPUs (Intel Xeon).", "Together these used 11 vCPU-minutes."]}}